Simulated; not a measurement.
{"material": "LaPt₅ on CdZnTe₂(001)", "family": "metallic compounds on III–V and II–VI semiconductors", "design": {"semiconductor": "CdZnTe2", "face": "(001)", "contact": "LaPt5"}, "name": "LaPt₅ on CdZnTe₂(001)", "semiconductor": "CdZnTe2", "semiconductor_face": "(001)", "contact": "LaPt5", "contact_structure": "relaxed from COD 1523073", "contact_space_group": "P6/mmm", "spin": "none, so any magnetic order is left out", "terminating_element": null, "segregated_element": null, "method": "Periodic cells of alternating semiconductor and contact, each with two interfaces and its own orientation of the contact, which takes the strain. The learned potential PET-MAD chose each cell's endings and arrangement. Our DFT code then relaxed all but the semiconductor's middle in r²SCAN (PAW, 480 eV). A barrier joins r²SCAN's Fermi level to the bulk's HSE06 band edges through the electrostatic potential in that middle, with spin–orbit coupling in the valence edge. It and the interface energy are means of the cell's two interfaces. The interface energy is against the bulk semiconductor and the strained contact, whose strain energy is the learned potential's, at the chemical potentials given, which are in the middle of any range that is left free, and against the pure element for any added atoms. That with no reservoir has each cell at the potentials that favour it least, of those that the two crystals allow with the difference between the two mixed elements held as given. A relaxation has settled once its forces are under 0.12 eV/Å and the next step promises under 0.03 eV, or once they are under 0.35 eV/Å and two steps have gained under 0.03 eV.", "check_against_measurements": {"summary": "This method failed its comparison with measurements on such contacts. Against 47 published barriers of cleanly laid contacts on III–V crystals, nearly all pure metals and two on an antimony-covered face, it was 0.30 eV off (root mean square), and 0.19 eV too low on average. The difference between two contacts on one crystal was 0.22 eV off, which is worse than the 0.17 eV of predicting none, though the difference between two semiconductors under one metal did beat that. These compounds, the ordered alloys and interface energies are unchecked. So these values are this method's, and aren't known to be a real contact's.", "properties": {}}, "notes": ["every interface is clean and at 0 K; the search lets the outer 3 to 4 Å of each crystal mix, which for a reactive metal can take up most or all of the contact, as that may be only 11 Å thick", "the search is short and can miss the lowest arrangement, and the barriers have no image lowering or band bending", "the k-mesh is shifted to leave out the zone's centre, so states at a band's very edge aren't sampled; a negative barrier means that the Fermi level lies in the band, and its size is rough", "VASP supplied the band edges' small steps from the k-mesh to the true extrema, and the spin–orbit shift", "the two mixed elements' chemical potentials differ as the energies of formation of CdTe and ZnTe do, or as nearly as the contact allows", "CdZnTe₂ is an ordered crystal, which stands for the alloy with equal parts", "a parent compound's calculated gap is 0.2 to 0.4 eV too narrow, so this crystal's is probably narrower than the real alloy's", "the comparison with measurements above has no II–VI crystal; in a separate one, electron barriers on ZnS, ZnTe and CdTe were nearly 0.4 eV too low"], "caution": "Some of these results are doubtful; see the notes after them.", "electron_barrier_eV": 0.59, "hole_barrier_eV": 0.89, "hse06_band_gap_eV": 1.48, "interface_energy_J_per_m2": 0.24, "interface_energy_with_no_reservoir_J_per_m2": 1.41, "values_are": "means over the cells", "cells_without_a_result": 0, "barrier_standard_error_eV": 0.26, "barrier_standard_error_is": "from the difference between a cell's two interfaces", "chemical_potentials_against_the_elements_eV": {"Cd": -0.56, "Zn": -0.56, "Te": -0.56, "La": -2.51, "Pt": -0.5}, "cells": [{"contact_face": "(11-20)", "contact_strains_percent": [1.7, -4.9], "area_angstrom2": 79.8, "formula": "Cd16La12Pt37Te36Zn16", "electron_barrier_eV": 0.4, "hole_barrier_eV": 1.08, "interface_energy_J_per_m2": 0.19, "rough_electron_barriers_at_the_semiconductors_upper_and_lower_faces_from_the_field_in_its_middle_eV": [0.92, -0.12], "k_mesh": [4, 4, 1], "largest_force_eV_per_angstrom": 0.085, "relaxation_settled": true, "thickest_mixed_layer_angstrom": 0.7, "contact_atoms": 49, "contact_atoms_over_3.6_angstrom_from_the_semiconductors": 31, "structure_from_the_learned_potential": {"lattice_angstrom": [[8.936, 0.0, 0.0], [0.0, 8.936, 0.0], [4.38, 0.085, 39.058]], "species": ["La", "Pt", "Pt", "Pt", "Pt", "Pt", "La", "Pt", "Pt", "Pt", "Pt", "Pt", "La", "La", "Pt", "La", "Te", "Te", "Te", "Te", "Cd", "Cd", "Cd", "Cd", "Te", "Te", "Te", "Te", "Zn", "Zn", "Zn", "Zn", "Te", "Te", "Te", "Te", "Cd", "Cd", "Cd", "Cd", "Te", "Te", "Te", "Te", "Zn", "Zn", "Zn", "Zn", "Te", "Te", "Te", "Te", "Cd", "Cd", "Cd", "Cd", "Te", "Te", "Te", "Te", "Zn", "Zn", "Zn", "Zn", "Te", "Te", "Te", "Te", "Cd", "Cd", "Cd", "Cd", "Te", "Te", "Te", "Te", "Zn", "Zn", "Zn", "Te", "Te", "Te", "Te", "La", "Pt", "La", "Zn", "La", "Pt", "Pt", "Pt", "Pt", "Pt", "Pt", "Pt", "Pt", "Pt", "Pt", "Pt", "La", "La", "Pt", "Pt", "Pt", "Pt", "La", "La", "Pt", "Pt", "Pt", "Pt", "Pt", "Pt", "Pt", "Pt", "Pt", "Pt"], "cartesian_positions_angstrom": [[8.609, 2.231, -17.116], [4.244, 5.164, -16.856], [8.733, 8.206, -16.881], [4.243, 8.235, -16.87], [8.735, 5.192, -16.875], [6.51, 6.702, -16.784], [4.22, 2.233, -16.688], [2.059, 6.7, -16.715], [6.501, 0.161, -15.547], [6.501, 4.312, -15.539], [1.876, 0.275, -15.427], [1.874, 4.196, -15.415], [4.553, 6.708, -14.416], [0.085, 6.705, -14.418], [6.456, 2.236, -13.932], [0.306, 2.247, -13.592], [2.587, 0.046, -12.859], [2.583, 4.45, -12.849], [6.871, 8.709, -12.815], [6.869, 4.702, -12.811], [2.082, 6.725, -11.109], [6.519, 2.233, -11.137], [2.459, 2.25, -10.939], [6.616, 6.715, -10.739], [-0.006, 2.231, -9.498], [0.011, 6.701, -9.246], [4.295, 6.704, -9.282], [4.558, 2.237, -9.192], [0.009, 0.063, -7.845], [0.008, 4.402, -7.846], [4.466, -0.04, -7.77], [4.466, 4.512, -7.77], [6.702, 8.936, -6.376], [6.702, 4.468, -6.376], [2.234, 0.0, -6.376], [2.234, 4.468, -6.376], [6.702, 6.702, -4.653], [6.702, 2.234, -4.653], [2.234, 6.702, -4.653], [2.234, 2.234, -4.653], [8.936, 6.702, -2.929], [0.0, 2.234, -2.929], [4.468, 6.702, -2.929], [4.468, 2.234, -2.929], [0.0, 0.0, -1.464], [0.0, 4.468, -1.464], [4.468, 0.0, -1.464], [4.468, 4.468, -1.464], [6.702, 8.936, 0.0], [6.702, 4.468, 0.0], [2.234, 0.0, 0.0], [2.234, 4.468, 0.0], [6.702, 6.702, 1.724], [6.702, 2.234, 1.724], [2.234, 6.702, 1.724], [2.234, 2.234, 1.724], [8.936, 6.702, 3.447], [0.0, 2.234, 3.447], [4.468, 6.702, 3.447], [4.468, 2.234, 3.447], [0.0, 0.0, 4.912], [0.0, 4.468, 4.912], [4.468, 0.0, 4.912], [4.468, 4.468, 4.912], [6.702, 8.936, 6.376], [6.702, 4.468, 6.376], [2.234, 0.0, 6.376], [2.234, 4.468, 6.376], [6.649, 6.7, 8.148], [6.85, 2.226, 8.062], [2.286, 6.695, 8.157], [2.148, 2.231, 8.045], [4.48, 2.397, 9.631], [8.923, 6.444, 9.817], [0.042, 2.299, 9.888], [4.471, 6.967, 9.926], [8.941, 8.802, 10.719], [4.502, 4.63, 11.011], [4.213, 1.838, 12.073], [2.04, 4.826, 12.512], [6.834, 0.059, 12.549], [2.15, 8.802, 12.577], [6.821, 4.586, 12.582], [0.309, 2.339, 13.242], [4.181, 3.852, 13.718], [4.493, 6.839, 13.946], [6.142, 2.293, 14.125], [8.796, 6.809, 14.149], [4.063, 0.888, 14.312], [1.872, 4.359, 15.212], [1.648, 0.325, 15.248], [6.541, 0.17, 15.275], [6.484, 4.441, 15.264], [1.949, 6.795, 16.549], [4.175, 5.314, 16.561], [6.425, 6.772, 16.635], [8.663, 5.237, 16.621], [4.171, 8.279, 16.609], [8.626, 8.264, 16.73], [4.081, 2.383, 16.807], [8.593, 2.305, 16.914], [1.933, 4.564, 17.994], [6.417, 4.54, 18.028], [1.922, 0.08, 18.005], [6.405, 0.076, 18.054], [8.642, 6.77, 19.436], [4.197, 6.785, 19.406], [8.626, 3.818, 19.532], [4.17, 3.89, 19.402], [1.933, 2.323, 19.393], [6.375, 2.317, 19.445], [8.624, 0.82, 19.545], [4.162, 0.766, 19.383], [1.94, 0.073, 20.799], [6.383, 0.104, 20.875], [1.936, 4.559, 20.81], [6.393, 4.519, 20.888]]}, "structure_relaxed_in_r2scan": {"lattice_angstrom": [[8.936, 0.0, 0.0], [0.0, 8.936, 0.0], [4.3, 0.037, 39.211]], "species": ["La", "Pt", "Pt", "Pt", "Pt", "Pt", "La", "Pt", "Pt", "Pt", "Pt", "Pt", "La", "La", "Pt", "La", "Te", "Te", "Te", "Te", "Cd", "Cd", "Cd", "Cd", "Te", "Te", "Te", "Te", "Zn", "Zn", "Zn", "Zn", "Te", "Te", "Te", "Te", "Cd", "Cd", "Cd", "Cd", "Te", "Te", "Te", "Te", "Zn", "Zn", "Zn", "Zn", "Te", "Te", "Te", "Te", "Cd", "Cd", "Cd", "Cd", "Te", "Te", "Te", "Te", "Zn", "Zn", "Zn", "Zn", "Te", "Te", "Te", "Te", "Cd", "Cd", "Cd", "Cd", "Te", "Te", "Te", "Te", "Zn", "Zn", "Zn", "Te", "Te", "Te", "Te", "La", "Pt", "La", "Zn", "La", "Pt", "Pt", "Pt", "Pt", "Pt", "Pt", "Pt", "Pt", "Pt", "Pt", "Pt", "La", "La", "Pt", "Pt", "Pt", "Pt", "La", "La", "Pt", "Pt", "Pt", "Pt", "Pt", "Pt", "Pt", "Pt", "Pt", "Pt"], "cartesian_positions_angstrom": [[8.549, 2.23, -17.233], [4.254, 5.184, -16.924], [8.738, 8.204, -16.907], [4.254, 8.218, -16.932], [8.742, 5.196, -16.911], [6.517, 6.703, -16.805], [4.245, 2.233, -16.786], [2.059, 6.701, -16.831], [6.481, 0.234, -15.639], [6.486, 4.245, -15.627], [1.93, 0.182, -15.44], [1.929, 4.287, -15.434], [4.597, 6.703, -14.485], [0.1, 6.697, -14.473], [6.517, 2.232, -13.901], [0.386, 2.237, -13.822], [2.642, 0.024, -12.87], [2.641, 4.45, -12.866], [6.912, 8.699, -12.852], [6.909, 4.701, -12.847], [2.053, 6.707, -11.176], [6.608, 2.23, -11.152], [2.429, 2.235, -10.981], [6.565, 6.706, -10.792], [0.013, 2.233, -9.457], [-0.018, 6.701, -9.274], [4.261, 6.702, -9.285], [4.567, 2.233, -9.24], [0.008, 0.042, -7.863], [0.008, 4.424, -7.863], [4.466, -0.033, -7.803], [4.466, 4.5, -7.803], [6.702, 8.936, -6.376], [6.702, 4.468, -6.376], [2.234, 0.0, -6.376], [2.234, 4.468, -6.376], [6.702, 6.702, -4.653], [6.702, 2.234, -4.653], [2.234, 6.702, -4.653], [2.234, 2.234, -4.653], [8.936, 6.702, -2.929], [0.0, 2.234, -2.929], [4.468, 6.702, -2.929], [4.468, 2.234, -2.929], [0.0, 0.0, -1.464], [0.0, 4.468, -1.464], [4.468, 0.0, -1.464], [4.468, 4.468, -1.464], [6.702, 8.936, 0.0], [6.702, 4.468, 0.0], [2.234, 0.0, 0.0], [2.234, 4.468, 0.0], [6.702, 6.702, 1.724], [6.702, 2.234, 1.724], [2.234, 6.702, 1.724], [2.234, 2.234, 1.724], [8.936, 6.702, 3.447], [0.0, 2.234, 3.447], [4.468, 6.702, 3.447], [4.468, 2.234, 3.447], [0.0, 0.0, 4.912], [0.0, 4.468, 4.912], [4.468, 0.0, 4.912], [4.468, 4.468, 4.912], [6.702, 8.936, 6.376], [6.702, 4.468, 6.376], [2.234, 0.0, 6.376], [2.234, 4.468, 6.376], [6.69, 6.698, 8.14], [6.862, 2.218, 8.087], [2.29, 6.696, 8.172], [2.15, 2.227, 8.086], [4.494, 2.44, 9.68], [8.937, 6.492, 9.814], [0.036, 2.355, 9.915], [4.512, 7.044, 9.864], [8.9, 8.854, 10.744], [4.545, 4.724, 10.98], [4.069, 1.876, 12.118], [2.136, 4.81, 12.458], [6.847, 0.009, 12.648], [2.154, 8.752, 12.578], [6.814, 4.581, 12.641], [0.384, 2.364, 13.402], [4.015, 3.704, 13.928], [4.453, 6.742, 14.062], [6.108, 2.261, 14.126], [8.85, 6.764, 14.177], [4.027, 0.813, 14.33], [1.768, 4.229, 15.35], [1.626, 0.309, 15.326], [6.432, 0.176, 15.398], [6.373, 4.376, 15.342], [1.873, 6.74, 16.577], [4.097, 5.277, 16.68], [6.368, 6.726, 16.7], [8.576, 5.202, 16.662], [4.1, 8.206, 16.678], [8.56, 8.229, 16.729], [3.964, 2.316, 16.87], [8.478, 2.262, 17.008], [1.846, 4.545, 18.105], [6.345, 4.492, 18.098], [1.846, 0.027, 18.077], [6.344, 0.011, 18.144], [8.629, 6.73, 19.491], [4.162, 6.738, 19.502], [8.538, 3.806, 19.612], [4.1, 3.839, 19.48], [1.823, 2.275, 19.483], [6.311, 2.268, 19.515], [8.543, 0.734, 19.616], [4.092, 0.705, 19.462], [1.88, -0.01, 20.863], [6.308, 0.091, 20.999], [1.877, 4.548, 20.876], [6.316, 4.452, 20.995]]}}, {"contact_face": "(0001)", "contact_strains_percent": [-1.2, -4.9], "area_angstrom2": 119.8, "formula": "Cd24La20Pt78Te54Zn24", "electron_barrier_eV": 0.77, "hole_barrier_eV": 0.7, "interface_energy_J_per_m2": 0.3, "rough_electron_barriers_at_the_semiconductors_upper_and_lower_faces_from_the_field_in_its_middle_eV": [0.69, 0.86], "depth_of_the_deepest_atom_whose_bonding_differs_from_the_bulks_angstrom": 3.4, "k_mesh": [4, 2, 1], "largest_force_eV_per_angstrom": 0.1, "relaxation_settled": true, "thickest_mixed_layer_angstrom": 0.0, "contact_atoms": 98, "contact_atoms_over_3.6_angstrom_from_the_semiconductors": 75, "structure_from_the_learned_potential": {"lattice_angstrom": [[-8.936, 0.0, 0.0], [-4.468, -13.403, 0.0], [-0.267, -0.62, 43.017]], "species": ["Pt", "Pt", "Pt", "Pt", "Pt", "Pt", "Pt", "Pt", "Pt", "Pt", "Pt", "Pt", "Pt", "Pt", "Pt", "La", "La", "La", "La", "La", "Pt", "Pt", "Pt", "Pt", "Pt", "Pt", "Pt", "Te", "Te", "Te", "Te", "Te", "Te", "Cd", "Cd", "Cd", "Cd", "Cd", "Cd", "Te", "Te", "Te", "Te", "Te", "Te", "Zn", "Zn", "Zn", "Zn", "Zn", "Zn", "Te", "Te", "Te", "Te", "Te", "Te", "Cd", "Cd", "Cd", "Cd", "Cd", "Cd", "Te", "Te", "Te", "Te", "Te", "Te", "Zn", "Zn", "Zn", "Zn", "Zn", "Zn", "Te", "Te", "Te", "Te", "Te", "Te", "Cd", "Cd", "Cd", "Cd", "Cd", "Cd", "Te", "Te", "Te", "Te", "Te", "Te", "Zn", "Zn", "Zn", "Zn", "Zn", "Zn", "Te", "Te", "Te", "Te", "Te", "Te", "Cd", "Cd", "Cd", "Cd", "Cd", "Cd", "Te", "Te", "Te", "Te", "Te", "Te", "Zn", "Zn", "Zn", "Zn", "Zn", "Zn", "Te", "Te", "Te", "Te", "Te", "Te", "Pt", "Pt", "Pt", "Pt", "Pt", "Pt", "La", "La", "La", "La", "La", "Pt", "Pt", "Pt", "Pt", "Pt", "Pt", "Pt", "Pt", "Pt", "Pt", "Pt", "Pt", "Pt", "Pt", "Pt", "La", "La", "La", "La", "La", "Pt", "Pt", "Pt", "Pt", "Pt", "Pt", "Pt", "Pt", "Pt", "Pt", "Pt", "Pt", "Pt", "Pt", "Pt", "Pt", "Pt", "Pt", "Pt", "Pt", "Pt", "Pt", "Pt", "Pt", "Pt", "La", "La", "La", "La", "La", "Pt", "Pt", "Pt", "Pt", "Pt", "Pt", "Pt", "Pt", "Pt", "Pt"], "cartesian_positions_angstrom": [[-4.435, -8.361, -17.141], [-8.899, -5.714, -17.114], [-2.186, -4.329, -17.088], [-6.647, -12.368, -17.118], [-11.137, -12.345, -17.087], [-6.666, -4.324, -17.086], [-11.138, -9.731, -17.097], [-6.661, -9.728, -17.098], [-11.127, -7.045, -17.083], [-6.65, -1.637, -17.066], [-6.67, -7.028, -17.078], [-4.416, -2.959, -17.036], [-8.902, -0.311, -16.995], [-2.18, -1.638, -16.997], [-8.892, -11.034, -17.008], [-4.276, -0.128, -15.241], [-4.567, -11.155, -15.143], [-8.914, -8.517, -15.089], [-4.444, -5.679, -15.048], [-8.928, -2.857, -14.99], [-3.07, -8.454, -14.879], [-5.844, -8.381, -14.869], [-10.314, -5.752, -14.84], [-7.329, -0.258, -14.822], [-7.526, -5.703, -14.831], [-5.833, -2.898, -14.75], [-3.031, -3.021, -14.705], [-6.173, -13.37, -13.091], [-6.664, -4.412, -12.697], [-1.888, -4.398, -12.679], [-6.774, -9.011, -12.563], [-11.048, -8.935, -12.556], [-6.306, -0.085, -12.478], [-3.819, -1.945, -12.288], [-6.564, -11.46, -11.067], [-6.685, -6.765, -10.935], [-2.262, -6.675, -10.93], [-11.157, -11.187, -10.882], [-7.0, -2.206, -10.642], [-4.44, -2.252, -9.445], [-8.82, -11.183, -9.315], [-8.934, -6.637, -9.252], [-9.379, -2.236, -9.353], [-4.472, -6.684, -9.232], [-4.455, -11.224, -9.214], [-8.922, -8.926, -7.849], [-8.935, -4.336, -7.846], [-4.469, -8.956, -7.818], [-4.455, -4.422, -7.838], [-4.458, -0.033, -7.871], [0.001, -0.132, -7.838], [-11.169, -8.936, -6.376], [-2.234, -4.468, -6.376], [-6.702, -8.936, -6.376], [-6.702, -4.468, -6.376], [-6.702, 0.0, -6.376], [-2.234, 0.0, -6.376], [-11.169, -11.169, -4.653], [-2.234, -6.702, -4.653], [-6.702, -11.169, -4.653], [-6.702, -6.702, -4.653], [-6.702, -2.234, -4.653], [-2.234, -2.234, -4.653], [-8.936, -11.169, -2.929], [-8.936, -6.702, -2.929], [-4.468, -11.169, -2.929], [-4.468, -6.702, -2.929], [-4.468, -2.234, -2.929], [-8.936, -2.234, -2.929], [-8.936, -8.936, -1.464], [-8.936, -4.468, -1.464], [-4.468, -8.936, -1.464], [-4.468, -4.468, -1.464], [-4.468, 0.0, -1.464], [0.0, 0.0, -1.464], [-11.169, -8.936, 0.0], [-2.234, -4.468, 0.0], [-6.702, -8.936, 0.0], [-6.702, -4.468, 0.0], [-6.702, 0.0, 0.0], [-2.234, 0.0, 0.0], [-11.169, -11.169, 1.724], [-2.234, -6.702, 1.724], [-6.702, -11.169, 1.724], [-6.702, -6.702, 1.724], [-6.702, -2.234, 1.724], [-2.234, -2.234, 1.724], [-8.936, -11.169, 3.447], [-8.936, -6.702, 3.447], [-4.468, -11.169, 3.447], [-4.468, -6.702, 3.447], [-4.468, -2.234, 3.447], [-8.936, -2.234, 3.447], [-8.936, -8.936, 4.912], [-8.936, -4.468, 4.912], [-4.468, -8.936, 4.912], [-4.468, -4.468, 4.912], [-4.468, 0.0, 4.912], [0.0, 0.0, 4.912], [-11.169, -8.936, 6.376], [-2.234, -4.468, 6.376], [-6.702, -8.936, 6.376], [-6.702, -4.468, 6.376], [-6.702, 0.0, 6.376], [-2.234, 0.0, 6.376], [-11.257, -11.138, 8.118], [-2.17, -6.717, 8.056], [-6.597, -11.143, 8.131], [-6.714, -6.718, 8.066], [-6.749, -2.221, 8.116], [-2.191, -2.215, 8.106], [-4.433, -6.82, 9.711], [-4.447, -11.29, 9.884], [-8.921, -6.9, 9.832], [-4.468, -2.272, 9.791], [-8.939, -11.155, 9.785], [-8.959, -2.304, 9.965], [-4.516, -4.576, 11.063], [-8.915, -4.638, 11.132], [-4.475, -9.048, 11.153], [-4.522, -0.017, 11.165], [-8.786, -9.069, 11.448], [-9.153, -1.24, 12.415], [-6.808, -13.004, 12.565], [-6.663, -4.824, 12.56], [-11.253, -12.991, 12.553], [-2.306, -4.862, 12.597], [-6.484, -8.961, 12.924], [-11.163, -8.982, 12.957], [-10.948, -6.708, 14.506], [-10.922, -11.262, 14.522], [-7.741, -1.03, 14.528], [-1.664, -1.103, 14.614], [-3.262, -3.559, 14.629], [-6.123, -3.479, 14.685], [-4.658, -0.754, 14.897], [-4.97, -11.511, 14.955], [-4.968, -6.468, 14.976], [-9.114, -3.819, 14.974], [-8.861, -8.99, 15.188], [-9.147, -6.341, 16.721], [-9.149, -11.65, 16.726], [-11.433, -12.931, 16.747], [-4.694, -8.996, 16.85], [-2.496, -5.051, 16.8], [-9.145, -0.976, 16.856], [-6.922, -13.006, 16.875], [-4.678, -3.612, 16.905], [-6.927, -4.965, 16.917], [-2.43, -2.32, 16.91], [-11.39, -7.698, 16.903], [-6.883, -2.232, 16.911], [-11.389, -10.285, 16.914], [-6.89, -7.63, 16.967], [-6.9, -10.344, 16.961], [-9.17, -8.988, 19.273], [-4.726, -6.291, 19.217], [-9.153, -3.584, 19.227], [-4.685, -0.968, 19.209], [-4.721, -11.665, 19.202], [-10.67, -6.268, 19.118], [-6.166, -3.581, 19.172], [-1.692, -0.958, 19.153], [-10.667, -11.707, 19.114], [-6.165, -8.99, 19.176], [-7.766, -6.241, 19.127], [-3.182, -3.673, 19.144], [-7.662, -0.864, 19.121], [-7.754, -11.734, 19.123], [-3.206, -8.978, 19.15], [-6.936, -7.635, 21.381], [-2.458, -4.963, 21.418], [-6.931, -2.275, 21.416], [-6.937, -13.017, 21.424], [-11.397, -10.332, 21.394], [-9.169, -6.303, 21.41], [-4.69, -3.62, 21.426], [-9.161, -0.936, 21.416], [-9.17, -11.672, 21.407], [-4.698, -8.987, 21.422], [-11.397, -7.64, 21.39], [-6.93, -4.955, 21.406], [-2.455, -2.289, 21.417], [-11.394, -13.005, 21.418], [-6.934, -10.336, 21.39], [-9.177, -8.969, 23.611], [-4.7, -6.293, 23.623], [-9.164, -3.641, 23.635], [-4.69, -0.933, 23.58], [-4.713, -11.663, 23.609], [-10.672, -6.311, 23.668], [-6.179, -3.611, 23.692], [-1.693, -1.004, 23.707], [-10.671, -11.66, 23.685], [-6.215, -8.948, 23.648], [-7.658, -6.296, 23.663], [-3.215, -3.632, 23.693], [-7.678, -0.958, 23.679], [-7.695, -11.621, 23.669], [-3.201, -8.97, 23.646]]}, "structure_relaxed_in_r2scan": {"lattice_angstrom": [[-8.936, 0.0, 0.0], [-4.468, -13.403, 0.0], [-0.264, -0.613, 43.031]], "species": ["Pt", "Pt", "Pt", "Pt", "Pt", "Pt", "Pt", "Pt", "Pt", "Pt", "Pt", "Pt", "Pt", "Pt", "Pt", "La", "La", "La", "La", "La", "Pt", "Pt", "Pt", "Pt", "Pt", "Pt", "Pt", "Te", "Te", "Te", "Te", "Te", "Te", "Cd", "Cd", "Cd", "Cd", "Cd", "Cd", "Te", "Te", "Te", "Te", "Te", "Te", "Zn", "Zn", "Zn", "Zn", "Zn", "Zn", "Te", "Te", "Te", "Te", "Te", "Te", "Cd", "Cd", "Cd", "Cd", "Cd", "Cd", "Te", "Te", "Te", "Te", "Te", "Te", "Zn", "Zn", "Zn", "Zn", "Zn", "Zn", "Te", "Te", "Te", "Te", "Te", "Te", "Cd", "Cd", "Cd", "Cd", "Cd", "Cd", "Te", "Te", "Te", "Te", "Te", "Te", "Zn", "Zn", "Zn", "Zn", "Zn", "Zn", "Te", "Te", "Te", "Te", "Te", "Te", "Cd", "Cd", "Cd", "Cd", "Cd", "Cd", "Te", "Te", "Te", "Te", "Te", "Te", "Zn", "Zn", "Zn", "Zn", "Zn", "Zn", "Te", "Te", "Te", "Te", "Te", "Te", "Pt", "Pt", "Pt", "Pt", "Pt", "Pt", "La", "La", "La", "La", "La", "Pt", "Pt", "Pt", "Pt", "Pt", "Pt", "Pt", "Pt", "Pt", "Pt", "Pt", "Pt", "Pt", "Pt", "Pt", "La", "La", "La", "La", "La", "Pt", "Pt", "Pt", "Pt", "Pt", "Pt", "Pt", "Pt", "Pt", "Pt", "Pt", "Pt", "Pt", "Pt", "Pt", "Pt", "Pt", "Pt", "Pt", "Pt", "Pt", "Pt", "Pt", "Pt", "Pt", "La", "La", "La", "La", "La", "Pt", "Pt", "Pt", "Pt", "Pt", "Pt", "Pt", "Pt", "Pt", "Pt"], "cartesian_positions_angstrom": [[-4.437, -8.361, -17.136], [-8.901, -5.701, -17.123], [-2.185, -4.318, -17.112], [-6.668, -12.38, -17.205], [-11.122, -12.356, -17.156], [-6.67, -4.312, -17.124], [-11.125, -9.731, -17.127], [-6.662, -9.742, -17.122], [-11.12, -7.046, -17.078], [-6.642, -1.623, -17.1], [-6.682, -7.036, -17.08], [-4.418, -2.948, -17.058], [-8.904, -0.299, -17.004], [-2.182, -1.63, -17.053], [-8.893, -11.04, -16.998], [-4.243, -0.136, -15.269], [-4.582, -11.198, -15.155], [-8.92, -8.461, -15.107], [-4.444, -5.73, -15.048], [-8.922, -2.78, -14.99], [-3.051, -8.525, -14.87], [-5.878, -8.452, -14.866], [-10.309, -5.62, -14.852], [-7.277, -0.218, -14.838], [-7.504, -5.57, -14.847], [-5.838, -2.979, -14.763], [-3.003, -3.066, -14.726], [-6.213, -13.384, -13.06], [-6.634, -4.413, -12.648], [-1.872, -4.354, -12.637], [-6.846, -9.014, -12.56], [-10.985, -8.931, -12.551], [-6.303, -0.105, -12.476], [-3.884, -2.002, -12.327], [-6.586, -11.452, -11.065], [-6.701, -6.781, -10.919], [-2.282, -6.671, -10.93], [-11.158, -11.188, -10.883], [-7.003, -2.213, -10.613], [-4.431, -2.248, -9.448], [-8.828, -11.178, -9.309], [-8.949, -6.63, -9.249], [-9.389, -2.23, -9.35], [-4.48, -6.688, -9.23], [-4.46, -11.228, -9.228], [-8.925, -8.922, -7.85], [-8.934, -4.326, -7.842], [-4.469, -8.964, -7.821], [-4.459, -4.417, -7.837], [-4.462, -0.026, -7.87], [0.004, -0.135, -7.835], [-11.169, -8.936, -6.376], [-2.234, -4.468, -6.376], [-6.702, -8.936, -6.376], [-6.702, -4.468, -6.376], [-6.702, 0.0, -6.376], [-2.234, 0.0, -6.376], [-11.169, -11.169, -4.653], [-2.234, -6.702, -4.653], [-6.702, -11.169, -4.653], [-6.702, -6.702, -4.653], [-6.702, -2.234, -4.653], [-2.234, -2.234, -4.653], [-8.936, -11.169, -2.929], [-8.936, -6.702, -2.929], [-4.468, -11.169, -2.929], [-4.468, -6.702, -2.929], [-4.468, -2.234, -2.929], [-8.936, -2.234, -2.929], [-8.936, -8.936, -1.464], [-8.936, -4.468, -1.464], [-4.468, -8.936, -1.464], [-4.468, -4.468, -1.464], [-4.468, 0.0, -1.464], [0.0, 0.0, -1.464], [-11.169, -8.936, 0.0], [-2.234, -4.468, 0.0], [-6.702, -8.936, 0.0], [-6.702, -4.468, 0.0], [-6.702, 0.0, 0.0], [-2.234, 0.0, 0.0], [-11.169, -11.169, 1.724], [-2.234, -6.702, 1.724], [-6.702, -11.169, 1.724], [-6.702, -6.702, 1.724], [-6.702, -2.234, 1.724], [-2.234, -2.234, 1.724], [-8.936, -11.169, 3.447], [-8.936, -6.702, 3.447], [-4.468, -11.169, 3.447], [-4.468, -6.702, 3.447], [-4.468, -2.234, 3.447], [-8.936, -2.234, 3.447], [-8.936, -8.936, 4.912], [-8.936, -4.468, 4.912], [-4.468, -8.936, 4.912], [-4.468, -4.468, 4.912], [-4.468, 0.0, 4.912], [0.0, 0.0, 4.912], [-11.169, -8.936, 6.376], [-2.234, -4.468, 6.376], [-6.702, -8.936, 6.376], [-6.702, -4.468, 6.376], [-6.702, 0.0, 6.376], [-2.234, 0.0, 6.376], [-11.265, -11.136, 8.118], [-2.172, -6.718, 8.054], [-6.616, -11.14, 8.126], [-6.725, -6.72, 8.066], [-6.754, -2.222, 8.116], [-2.203, -2.218, 8.108], [-4.44, -6.819, 9.695], [-4.466, -11.285, 9.861], [-8.926, -6.891, 9.831], [-4.477, -2.272, 9.789], [-8.947, -11.155, 9.787], [-8.967, -2.289, 9.968], [-4.536, -4.58, 11.048], [-8.922, -4.622, 11.132], [-4.476, -9.046, 11.138], [-4.518, -0.03, 11.162], [-8.813, -9.061, 11.44], [-9.171, -1.213, 12.424], [-6.83, -12.969, 12.569], [-6.676, -4.864, 12.544], [-11.261, -13.007, 12.513], [-2.319, -4.842, 12.565], [-6.493, -8.96, 12.92], [-11.178, -8.983, 12.976], [-10.953, -6.664, 14.519], [-10.927, -11.311, 14.53], [-7.758, -0.977, 14.539], [-1.674, -1.044, 14.626], [-3.237, -3.603, 14.646], [-6.139, -3.578, 14.691], [-4.677, -0.811, 14.888], [-4.968, -11.476, 14.947], [-4.957, -6.495, 14.963], [-9.12, -3.801, 14.994], [-8.858, -8.994, 15.192], [-9.142, -6.363, 16.706], [-9.143, -11.643, 16.711], [-11.425, -12.94, 16.769], [-4.688, -9.0, 16.814], [-2.479, -5.045, 16.843], [-9.147, -0.976, 16.863], [-6.917, -12.997, 16.876], [-4.68, -3.629, 16.906], [-6.929, -4.982, 16.943], [-2.443, -2.307, 16.929], [-11.374, -7.709, 16.924], [-6.894, -2.246, 16.912], [-11.37, -10.274, 16.914], [-6.897, -7.645, 16.997], [-6.908, -10.336, 17.008], [-9.155, -8.995, 19.3], [-4.718, -6.285, 19.267], [-9.147, -3.584, 19.252], [-4.677, -0.975, 19.212], [-4.707, -11.662, 19.245], [-10.672, -6.267, 19.137], [-6.151, -3.572, 19.163], [-1.664, -0.943, 19.154], [-10.652, -11.708, 19.118], [-6.108, -8.982, 19.183], [-7.764, -6.236, 19.14], [-3.18, -3.664, 19.148], [-7.661, -0.864, 19.123], [-7.748, -11.763, 19.133], [-3.209, -8.988, 19.161], [-6.929, -7.635, 21.378], [-2.456, -4.964, 21.427], [-6.919, -2.266, 21.406], [-6.931, -13.021, 21.438], [-11.384, -10.318, 21.398], [-9.163, -6.305, 21.415], [-4.685, -3.606, 21.418], [-9.152, -0.945, 21.414], [-9.168, -11.676, 21.402], [-4.69, -8.978, 21.44], [-11.388, -7.644, 21.403], [-6.927, -4.949, 21.411], [-2.445, -2.293, 21.411], [-11.396, -12.997, 21.421], [-6.932, -10.332, 21.377], [-9.175, -8.952, 23.626], [-4.696, -6.315, 23.644], [-9.148, -3.644, 23.65], [-4.674, -0.934, 23.577], [-4.719, -11.666, 23.584], [-10.652, -6.312, 23.672], [-6.162, -3.633, 23.675], [-1.657, -1.01, 23.685], [-10.666, -11.635, 23.668], [-6.206, -8.951, 23.656], [-7.665, -6.313, 23.661], [-3.229, -3.68, 23.682], [-7.672, -0.961, 23.668], [-7.718, -11.573, 23.653], [-3.21, -8.981, 23.663]]}}], "notes_on_the_results": {"notes": ["in cells 1 and 2 the two interfaces together are rich in the semiconductor's anions, as the search could choose among a face's endings and add atoms; a real contact with fewer to draw on could have another barrier", "at electron barriers under 0.16 eV the Fermi level is inside r²SCAN's own conduction band, whose electrons may hold the barrier up", "the search could add or remove atoms at the chemical potentials given, as if from a reservoir, and the interface energy includes what that gained; had the two crystals been their only source, with pure elements left over or the alloy's proportions shifted, the same cells would give 1.41 J/m², or less if those elements reacted in turn", "along (001) this ordered alloy is a stack of pure planes, and the search tried only three of each face's four endings, so which parent compound's layer meets the contact, and a surplus of up to a plane, may come from that limit or from only a slight preference"]}, "run_times": ["structure search with the learned potential PET-MAD, 2 runs (117 to 200 atoms): 683 to 1,409 s each on 16 vCPUs (AMD EPYC).", "r²SCAN relaxation in our DFT code (117 atoms): 472 s on 16 vCPUs (AMD EPYC).", "r²SCAN single point in our DFT code (117 atoms): 1,912 s on 16 vCPUs (AMD EPYC).", "r²SCAN relaxation in our DFT code (200 atoms): 349 s on 60 vCPUs (Intel Xeon).", "r²SCAN single point in our DFT code (200 atoms): 218 s on 60 vCPUs (Intel Xeon)."]}